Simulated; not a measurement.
{"formula": "As2O5", "space_group": "P4_12_12", "property": "point defect", "of": {"defect": "Mo on As's site", "site": ["As", "4a", 0.0978, 0.0978, 0]}, "method": {"name": "r²SCAN supercell at one k-point, searched from several starting structures in PBEsol, corrected for its size, and set against HSE06's band edges", "program": "VASP 6.6.1, with our DFT code for the band edges and the permittivity, and pydefect 0.10.1 for the correction"}, "notes": ["Charges from +1 to −1 were calculated, in a supercell of 84 atoms whose images lie 9.8 Å apart. There, at one mean-value k-point, away from Γ, VASP relaxed twelve defect structures with PBEsol, and then, with r²SCAN, the best at each charge that the defect held. A relaxation stops, often at its first step in the second functional, once it is predicted to gain under 4 meV more in the first or 8 meV in the second, and that gain is counted. One that runs out of steps may have up to 50 meV left. The size correction (after Kumagai and Oba) uses a static permittivity of 8.1 to 10.7 by axis. Of two sites it is on the one that is lowest at a charge of +1, by 0.12 eV in PBEsol. Its other charges were started only there, and on another site its levels may differ.", "Where Mo has a partly filled d or f shell, its levels are less sure, since r²SCAN misplaces such a shell.", "The remaining notes are on the crystal's structure and ground state.", "A measured crystal that otherwise matches it is reported with a distortion to a lower symmetry, which the calculated one lacks.", "The gap in r²SCAN is typically 20 to 30% too narrow, by our tests."], "caution": "Some of these results are doubtful; see the notes after them.", "values": {"host_band_gap_eV": 3.69, "stable_charges": [1, 0], "transition_levels": [{"charges": "+1/0", "above_valence_band_eV": 2.67, "below_conduction_band_eV": 1.02}], "formation_energy_with_fermi_level_at_valence_band_top_eV": {"+1": -1.63, "0": 1.03, "-1": 4.77}, "formation_energy_with_fermi_level_in_mid_gap_eV": 0.21, "growth_for_these_energies": {"chemical_potentials_from_elements_at_0_K_eV": {"Mo": -5.18, "As": -1.65}, "in_equilibrium_with": ["solid AsO₂ from the Materials Project", "solid MoAs₂O₇ from the Materials Project"]}, "unpaired_electrons": {"+1": 0, "0": 1}, "capture_of_a_carrier": {"charge_before": 0, "captures": "hole", "zero_phonon_line_eV": 2.66, "relaxation_energy_eV": 0.85, "mean_phonon_energy_meV": 93, "huang_rhys_factor": 9.2, "classical_barrier_to_nonradiative_capture_eV": 0.96, "emission_peak_if_radiative_eV": 1.81, "emission_width_at_300_K_eV": 0.68}}, "structure": {"cell": {"a": 8.609, "c": 4.634}, "sites": [["As", "4a", 0.0978, 0.0978, 0], ["As", "4a", 0.7159, 0.7159, 0], ["O", "4a", 0.4444, 0.4444, 0], ["O", "8b", 0.0244, 0.7552, 0.6742], ["O", "8b", 0.1554, 0.264, 0.7692]], "relaxed_in": "r²SCAN", "starting_structure": "a measured one from the Crystallography Open Database"}, "ground_state": {"method": "r²SCAN", "program": "our DFT code", "energy_above_hull_meV_per_atom": 0, "magnetic_order": "none"}, "notes_on_the_results": {"notes": ["Aligned by the mean electrostatic potential, HSE06's valence-band top lies 0.91 eV below r²SCAN's, and its conduction-band bottom 0.38 eV above r²SCAN's, whose gap is 2.39 eV with the supercell's settings. Unless it is said below, a deep level stays put while those edges move, so its depth changes by that edge's shift.", "No negative state was found to be stable in the gap (though the crossing (0/−1) lies only 0.05 eV inside the conduction band).", "At a charge of +1, it has 6 O at 1.83 to 1.92 Å, where As had 6 O at 1.79 to 1.85 Å. At a charge of 0, with one unpaired electron and 86% of the atoms' spin on one Mo, it has 6 O at 1.87 to 1.97 Å, where As had 6 O at 1.79 to 1.85 Å.", "By these energies the crystal can't form from O₂ at 1000 K and 1 bar (−1.10 eV for O), so the growth that needs the least of that gas is taken, whether or not it is the best.", "At a charge of 0 the defect can capture a hole from the valence-band top, which frees 2.66 eV. The atoms then move, by 1.5 amu^½ Å in mass-weighted distance, and give 0.85 eV to phonons, so the emission peaks at 1.81 eV. Of that relaxation, 0.35 eV is the correction for the cell's size, mostly for the ions' polarisation beyond it. The motion and its forces are only those within the cell. By the forces that set off that motion, the phonons' mean energy is 93 meV, and so the Huang–Rhys factor is 9.2. That makes the band 0.66 eV wide at half its height in the cold, and 0.68 eV at 300 K. The two states' parabolas cross 0.96 eV up, which is the classical barrier to capture without light. Any error in HSE06's gap passes into these energies. Stiff modes rule the phonons' mean energy, so the Huang–Rhys factor is a lower bound. The hole is taken from its band's edge, though by this method it first traps itself in this crystal, by 0.80 eV, which would lower the zero-phonon line by as much. In our tests in GaN, this method's emission peaks were 0.15 to 0.9 eV too low.", "With the Fermi level less than 1.63 eV above the valence-band top its energy is below zero, so it would form until it had pushed the Fermi level back.", "Only the nearest neighbours are listed, so longer bonds may be left out. HSE06 often makes so wide a gap too narrow, by a few tenths of an eV or, in the widest, by over 2 eV, so levels may lie further from one edge or both than is given, and one just inside the true gap may be missed. The edges' error also passes into the formation energies of charged states, and of those with a shallow or localised carrier."], "on_the_method": {"known_error": "Twenty donors' levels were 0.15 eV from measured ones on average, but the seven deeper than 0.1 eV were 0.4 off and the worst 1.4; formation energies were 0.5 eV off for Schottky and Frenkel pairs, nearly all in halides, and a like calculation of neutral oxygen vacancies was 0.8 eV off."}}, "run_times": {"this_property": ["Our DFT code, r²SCAN single point (28 atoms, 24 k-points): 13 s on 4 vCPUs (AMD EPYC).", "Our DFT code, HSE06 single point (28 atoms, 45 k-points): 75 s on 16 vCPUs (AMD EPYC).", "Our DFT code, r²SCAN single point with band energies (28 atoms, 64 k-points, bands at 4 k-points): 26 s on 4 vCPUs (AMD EPYC).", "Our DFT code, r²SCAN DFPT Γ-point phonons, permittivity and Born charges with their ground state (28 atoms, 54 k-points, further k-points of its own for the field's response): 1.9 min on 16 vCPUs (AMD EPYC).", "pydefect, finite-size charge corrections, 15 runs: 2 to 3 s each on 4 vCPUs (AMD EPYC), summing to 34 s.", "Its runs, timed or not, include those on the perfect crystal, and any on an element, but not those behind its hull of competing phases."]}}